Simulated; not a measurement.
{"formula": "ReBr3", "space_group": "R-3m", "property": "lattice thermal conductivity", "of": {"temperature_K": 600}, "method": {"name": "the phonons' Boltzmann equation with three-phonon, four-phonon and isotope scattering, and wave-like tunnelling between branches, on forces from r²SCAN+rVV10", "program": "The DFT code, phono3py 4.13 and FourPhonon 1.3, with our own scripts for the force constants", "known_error": "Our test against measurement left out runs that failed such a check."}, "notes": ["An element's sites are numbered in the order in which the structure lists them.", "Wavevectors q are in the reciprocal axes of the conventional cell.", "The values leave out spin–orbit coupling."], "caution": "Some of these results are doubtful; see the notes after them.", "structure": {"cell": {"a": 10.658, "c": 21.831}, "sites": [["Re", "18h", 0.076, 0.924, 0.2756], ["Br", "18h", 0.1068, 0.8932, 0.1682], ["Br", "18h", 0.1062, 0.8938, 0.3885], ["Br", "18h", 0.1594, 0.8406, 0.7221]], "relaxed_in": "r²SCAN+rVV10", "starting_structure": "a calculated one from the Materials Cloud three-dimensional crystals database, as copied in the data set Massive Atomic Diversity"}, "values": {"conductivity_W_per_m_K": null}, "ground_state": {"method": "r²SCAN+rVV10", "program": "dft", "energy_above_hull_meV_per_atom": 0, "magnetic_order": "none"}, "notes_on_the_results": {"notes": ["The conductivity isn't settled, since much of the heat would pass by tunnelling between modes, which this method overestimates in a crystal of weakly bound layers, chains or molecules.", "The solution itself came to 0.35 W/(m K), as a mean over directions. That and the figures below may be far off, and count as no values. The force constants were fitted to the forces in 58 randomly displaced supercells, with Born charges found by perturbation theory with r²SCAN.", "By direction, the solution came to 0.40 W/(m K) in the plane of a and b, and 0.25 along c. The lowest isn't settled, since much of it is tunnelling between modes, which this method overestimates across weakly bound layers or chains.", "The heat capacity is 1.37 MJ/(m³ K). In displacements as large as classical thermal motion's, the cubic forces are 21% of the harmonic ones. The strongest bonds set that figure, which says little of a loosely held atom. Over all the modes, most of which carry little heat, the phonons' widths are on average 3.3% of their frequencies. Four-phonon collisions make 14% of the scattering of those that carry the heat.", "Half of the heat is carried by phonons below 18 cm⁻¹, and nine tenths below 51, in a spectrum that reaches 278 and whose widest gap runs from 219 to 242. Half is carried by free paths of over 13 nm, in modes that hold 0.60% of the heat capacity. Half is carried by phonons that are faster than 1.1 km/s, and half by those that live longer than 11 ps. These medians follow whichever modes still carry the heat, so more scattering can raise them.", "By frequency, in steps of 20 cm⁻¹ from zero, the shares of the heat are 63, 22, 7, 0, 2 and 2%, with 3% above 120. By branch, counted from the lowest at each wavevector, the first 6 carry 24, 28, 27, 3, 3 and 3%, and the other 66 together 12%.", "These are the 8 modes with the largest shares of the heat on this mesh of 225 wavevectors, each with its number of equivalent wavevectors, its frequency, speed and lifetime, and their joint share: branch 3 at q = (1/5, 0, 0), ×6, 17 cm⁻¹, 2.1 km/s, 11 ps, 6.1%; branch 1 at q = (1/5, 0, 0), ×6, 9 cm⁻¹, 1.1 km/s, 35 ps, 5.3%; branch 2 at q = (1/5, 0, 0), ×6, 9 cm⁻¹, 1.4 km/s, 22 ps, 5.2%; branch 3 at q = (0, 1/5, 1/3), ×6, 20 cm⁻¹, 1.9 km/s, 13 ps, 4.3%; branch 1 at q = (1/5, 0, 1/3), ×6, 10 cm⁻¹, 1.4 km/s, 19 ps, 3.7%; branch 3 at q = (1/5, 0, 1/3), ×6, 18 cm⁻¹, 1.9 km/s, 10 ps, 3.6%; branch 3 at q = (0, 0, 1/3), ×2, 7 cm⁻¹, 1.4 km/s, 68 ps, 3.5%; branch 2 at q = (1/5, 1/5, 1/3), ×12, 18 cm⁻¹, 1.4 km/s, 12 ps, 3.5%. The modes nearest Γ also stand for the longer waves that the mesh misses, so their shares, and those of the lowest frequencies, depend on the mesh.", "It would be 14% higher without four-phonon scattering, the same with one isotope of each element, and the same by relaxation times, which treat every collision as resisting the flow. Tunnelling between modes gives 25% of it, or 0.09 W/(m K), which is left out of the shares of the heat above. Our own correction for the longest sound waves, which phono3py's mesh samples poorly, gives 13% of the conductivity. In grains of 100 nm, whose walls scatter every phonon, it is 0.31 W/(m K), or 89% as much. That includes 0.09 W/(m K) of tunnelling, which was calculated again with the walls' scattering added to the modes' widths. Of the heat in those grains, tunnelling aside, half is carried below 18 cm⁻¹ and nine tenths below 57, and the lowest three branches carry 75%. Tunnelling isn't calculated again for the mean values without four-phonon scattering and with one isotope of each element, but is held at 0.09 W/(m K).", "By the fitted force constants, the lowest optical mode at Γ is 22 cm⁻¹, moving the atoms mostly perpendicular to c, with 82% of its kinetic energy on Br (34% on Br3 and 32% on Br2) and 18% on Re; and the lowest mode of the waves that double the cell, at q = (0, 1/2, 1), is 13 cm⁻¹, with 61% of its kinetic energy on Br (28% on Br1 and 20% on Br3) and 39% on Re. Under 40 cm⁻¹ the fit can be off by tens of cm⁻¹, and can hide a weak instability. A mode can be low because its atoms are heavy, so these shares needn't show which atom is held most loosely.", "A separate calculation of its harmonic spectrum, by frozen waves, found no imaginary mode at its own wavevectors.", "The remaining notes are on the crystal's structure and ground state.", "At its size, the gap in r²SCAN+rVV10 is typically 20 to 40% too narrow, by our tests, and can be under half the real one."]}, "run_times": {"this_property": ["Drawing of randomly displaced supercells: 2 s on 4 vCPUs (Intel Xeon).", "r²SCAN+rVV10 single point, 62 runs: from 11 s (72 atoms, 4 k-points) to 48 s (120 atoms, 6 k-points) on 16 vCPUs, summing to 22 min.", "r²SCAN DFPT permittivity and Born charges with their ground state (24 atoms, 50 k-points, further k-points of its own for the field's response): 4 s on one H100 GPU.", "phono3py and FourPhonon, phonon Boltzmann transport with three-phonon scattering and randomly sampled four-phonon processes, after a fit of force constants to given forces (24 atoms, 225 three-phonon q-points): 3.7 min on 16 vCPUs (AMD EPYC).", "Together these used 7.0 vCPU-hours and 4 s of an H100."]}}